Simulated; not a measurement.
{"formula": "Ge(N2H6)F6·H2O", "space_group": "Pnma", "property": "band gap", "method": {"name": "HSE06, without phonons or spin–orbit coupling, but for the values that name the coupling", "program": "dft", "known_error": "In our tests on crystals of molecules or rare-gas atoms, HSE06's gap was 2 to 4.6 eV narrower than our G₀W₀'s and 3.8 narrower than one measured band gap, though 0.3 above one edge of absorption."}, "notes": ["HSE06's band edges were sought on its k-mesh, at points where the ground state's bands lie at or near their edges, and where its own levels pointed to a narrower gap. So a place that symmetry doesn't fix is usually taken from those bands, and is only rough.", "Coordinates of k are in the reciprocal axes of the conventional cell."], "structure": {"cell": {"a": 8.721, "b": 9.103, "c": 7.271}, "sites": [["N", "8d", 0.0394, 0.0295, 0.0782], ["H", "4c", 0.2656, 0.25, 0.8526], ["H", "4c", 0.3201, 0.25, 0.057], ["H", "8d", 0.0407, 0.5767, 0.8356], ["H", "8d", 0.0921, 0.5558, 0.1461], ["H", "8d", 0.1211, 0.1086, 0.0351], ["Ge", "4c", 0.1574, 0.25, 0.4875], ["O", "4c", 0.2282, 0.25, 0.9791], ["F", "4c", 0.3372, 0.25, 0.6262], ["F", "4c", 0.4907, 0.25, 0.1615], ["F", "8d", 0.0811, 0.1119, 0.6335], ["F", "8d", 0.2429, 0.1101, 0.3449]], "relaxed_in": "r²SCAN+rVV10", "starting_structure": "a measured one from the Crystallography Open Database"}, "values": {"band_gap_eV": 8.16, "gap_type": "indirect", "valence_top_at": "near k = (0, 0, 0.4)", "conduction_bottom_at": "Γ", "least_direct_gap_eV": 8.2, "least_direct_gap_at": "Γ", "band_gap_with_spin_orbit_eV": 8.17}, "ground_state": {"method": "r²SCAN+rVV10", "program": "dft", "energy_above_hull_meV_per_atom": 65, "band_gap_eV": 6.72, "magnetic_order": "none"}, "notes_on_the_results": {"notes": ["The gap with spin–orbit coupling is HSE06's, plus the 0.01 eV that the coupling adds to the gap in r²SCAN on this structure.", "The remaining notes are on the crystal's structure and ground state.", "Its volume ends 5% smaller than in the measured structure from which it began. The calculation leaves out thermal and zero-point expansion."]}, "run_times": {"this_property": ["HSE06 single point with band energies (72 atoms, 12 k-points, bands at 7 k-points): 41 s on 16 vCPUs (AMD EPYC).", "r²SCAN single point, 2 runs (72 atoms): 27 s (16 k-points) and 71 s (72 k-points) on 4 vCPUs (Intel Xeon 6975P-C).", "r²SCAN single point with band energies, 2 runs (72 atoms, 16 k-points): 56 s (bands at 15 k-points) and 69 s (bands at 40 k-points) on 4 vCPUs (Intel Xeon 6975P-C).", "r²SCAN+SOC single point with band energies (72 atoms, 16 k-points, with a search for the band edges over many further k-points): 27 s on 16 vCPUs (AMD EPYC).", "Together these used 33 vCPU-minutes.", "Of these, the runs added for a study of the band edges with spin–orbit coupling (methods run: r²SCAN, r²SCAN+SOC) used 22 vCPU-minutes.", "A calculation may also rest on runs that weren't added for it."]}}